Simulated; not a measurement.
{"formula": "V12Al3Sn", "space_group": "Pmmm", "property": "orbital make-up of the electronic states", "method": {"name": "r²SCAN, with Löwdin's projections of the states", "program": "our DFT code", "known_error": "In our tests on 61 crystals, our DFT code and VASP agreed within 0.05 eV on a centre and 1 point on a share nine times in ten, but another choice of orbitals often changes a share by 10 to 60% of itself, and typically moves a centre by 0.1 eV, or by 0.3 for an early metal's d and 0.7 for a metal's p."}, "notes": ["Our DFT code projects the states on free atoms' orbitals, made orthogonal by Löwdin's method, and our own script averages over energy, so counts and shares are approximate.", "A shell's centre is the mean energy of the middle 80% of its filled states, over all its element's atoms, and its marks are the means around their 10% and 90% points. Its count includes its share of the bonds, so a formally empty shell has one too.", "Energies are from the Fermi level, and states are counted down to −17 eV. A shell may have gaps between its marks, so its centre is a mean and needn't be a level. Weight in a distant band can pull a mark far out, and the centre too.", "Densities of states are of both spins, and are converged to about 5%, except beside narrow peaks and in dips. Those at the Fermi level are averaged over about 0.1 eV, so beside a steep edge they take in its tail.", "The rest of the states lies in shells that aren't named, such as most elements' outer s, or in no orbital, as between the atoms. Most metals' empty p shells aren't projected on, so their neighbours' counts and shares take in part of that weight.", "These states are calculated without spin–orbit coupling, which would split Sn 5p.", "The remaining notes are on the crystal's structure and ground state.", "r²SCAN can give a metal moments that are too large, or that the real one lacks, and can choose the wrong order."], "caution": "The crystal's structure or ground state is in some doubt; see the notes after the results.", "values": {"filled_shells": {"V 3d": {"electrons_per_atom": 4.0, "centre_eV": -1.43, "lower_mark_eV": -3.3, "upper_mark_eV": -0.3}, "Al 3p": {"electrons_per_atom": 2.6, "centre_eV": -2.6, "lower_mark_eV": -4.6, "upper_mark_eV": -0.9}, "Sn 5s": {"electrons_per_atom": 1.3, "centre_eV": -8.65, "lower_mark_eV": -9.4, "upper_mark_eV": -5.2}, "Sn 5p": {"electrons_per_atom": 3.2, "centre_eV": -3.43, "lower_mark_eV": -5.1, "upper_mark_eV": -1.3}}, "states_at_the_fermi_level_per_eV_per_atom": 1.04, "mean_states_per_eV_per_atom_in_ranges_from_the_fermi_level": {"−1.5 to 0 eV": 1.26, "−0.3 to 0 eV": 1.24, "0 to 0.3 eV": 1.03, "0 to 1.5 eV": 0.77}, "shares_at_the_fermi_level_percent": {"V 3d": 85, "Al 3p": 5, "Sn 5p": 1, "the rest": 8}, "states_at_the_fermi_level_per_eV_per_atom_of_its_element": {"V 3d": 1.18, "Al 3p": 0.3, "Sn 5s": 0.021, "Sn 5p": 0.2}}, "structure": {"cell": {"a": 4.873, "b": 4.867, "c": 9.644}, "sites": [["V", "2i", 0.2603, 0, 0], ["V", "2j", 0.2401, 0, 0.5], ["V", "2r", 0, 0.5, 0.1248], ["V", "2r", 0, 0.5, 0.3687], ["V", "4v", 0.5, 0.2397, 0.2419], ["Al", "1f", 0.5, 0.5, 0], ["Al", "2q", 0, 0, 0.2494], ["Sn", "1h", 0.5, 0.5, 0.5]], "relaxed_in": "r²SCAN", "starting_structure": "a calculated one from the Alexandria database"}, "ground_state": {"method": "r²SCAN", "program": "our DFT code", "energy_above_hull_meV_per_atom": 86, "magnetic_order": "antiferromagnetic"}, "notes_on_the_results": {"notes": ["Within 1.5 eV of the Fermi level the density of states, per eV and atom and averaged over about 0.1 eV, is highest (1.62) at −1.40 eV. It stays above half of that from −2.28 to +0.38 eV, which reaches beyond those 1.5 eV. Within 1.5 eV of the Fermi level it is lowest (0.53) at +0.60 eV.", "The remaining notes are on the crystal's structure and ground state.", "In its magnetic order, a distortion shifts atoms by up to 0.02 Å, which is averaged out in the structure that is given."]}, "run_times": {"this_property": ["Our DFT code, r²SCAN single point with density of states (32 atoms, 112 k-points, 686-point k-mesh for the density of states, spin-polarised): 8.0 min on 16 vCPUs (AMD EPYC)."]}}